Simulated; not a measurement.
{"formula": "SrLaMnTiO6", "space_group": "Pc", "property": "magnetic ground state among collinear orders", "method": {"name": "r²SCAN+U (U = 1.7 eV on Mn and 1.4 eV on Ti)", "program": "dft", "known_error": "On oxides and halides with a U in our tests, it told rightly whether a magnet has a net moment or is an antiferromagnet in 158 of 184, missed measured ordered moments by 0.3 μB on average, and gave an order to 10 of 11 that really have none. Its competing phases and elements may have used any of our builds. Put on one zero, their energies agreed within 0.13 meV per atom in nine of ten, but about one magnetic run in fifty ended in another state."}, "notes": ["The moments are spins alone, and a site's is that within a sphere whose radius is about 0.4 of its atom's shortest bond.", "A label such as O3 counts that element's sites, in the structure's order.", "In our tests on oxides, the gap in r²SCAN with a U missed measured ones by 0.5 eV on average, and was about as often too wide as too narrow."], "caution": "Some of these results are doubtful; see the notes after them.", "values": {"magnetic_order": "antiferromagnetic", "kind_of_order_is_decided_in_this_method": true, "net_moment_μB_per_formula_unit": 0.0, "site_moments_μB": {"Mn": [3.27, -3.27], "O3": [0.03, -0.03]}, "list_of_orders": [{"order": "the ground state's order (spins opposed in none of the Mn–Mn pairs at 5.48 Å, all at 5.50 Å, all at 5.52 Å, none at 5.54 Å and all at 5.61 Å)", "energy_meV_per_magnetic_atom": -4.4}, {"order": "spins opposed in all of the Mn–Mn pairs at 5.48 Å, none at 5.50 Å, none at 5.52 Å, all at 5.54 Å and all at 5.61 Å", "energy_meV_per_magnetic_atom": -4.2}, {"order": "spins opposed in half of the Mn–Mn pairs at 5.48 Å, half at 5.50 Å, half at 5.52 Å, half at 5.54 Å and all at 5.61 Å", "energy_meV_per_magnetic_atom": -4.2}, {"order": "spins opposed in all of the Mn–Mn pairs at 5.48 Å, all at 5.50 Å, all at 5.52 Å, all at 5.54 Å and none at 5.61 Å", "energy_meV_per_magnetic_atom": -4.0}, {"order": "parallel spins", "energy_meV_per_magnetic_atom": 0}]}, "structure": {"cell": {"a": 5.631, "b": 5.613, "c": 9.433, "beta": 126.07}, "sites": [["Sr", "2a", 0, 0.2352, 0], ["La", "2a", 0.4915, 0.273, 0.4995], ["Mn", "2a", 0.7462, 0.248, 0.2494], ["Ti", "2a", 0.2487, 0.2473, 0.7504], ["O", "2a", 0.0248, 0.4769, 0.7806], ["O", "2a", 0.0687, 0.0195, 0.2842], ["O", "2a", 0.4455, 0.5083, 0.7178], ["O", "2a", 0.4816, 0.033, 0.7139], ["O", "2a", 0.5598, 0.2599, 0.0049], ["O", "2a", 0.9247, 0.2425, 0.4939]], "relaxed_in": "r²SCAN+U (U = 1.7 eV on Mn and 1.4 eV on Ti)", "starting_structure": "a calculated one from the Materials Project"}, "ground_state": {"method": "r²SCAN+U", "program": "dft", "energy_above_hull_meV_per_atom": 29}, "notes_on_the_results": {"notes": ["By their coarse meshes of k-points, the list's energies can be several meV off.", "Another structure of this formula, one from the Materials Project in space group P2/c, lies 19 meV per atom below the crystal.", "Spins are parallel out to 5.48 Å, and opposed in all of the Mn–Mn pairs at 5.50 Å and in all at 5.52 Å. The spins form (110) layers 1.8 Å apart, two up and two down.", "This is the lowest state found from 12 collinear starts. The list's distances and energies, per Mn, are from rougher runs with fewer k-points, on the structure relaxed from parallel spins. With the full k-points, and relaxed only where that promised a gain, this state lies 4.4 meV per Mn below parallel spins. Relaxing this order promised next to no gain, so its structure is the one to which the parallel start relaxed. The list leaves out further states, from −2.1 up.", "The electrons with a U may settle in several states, and this is the lowest that a search found in this cell."]}}